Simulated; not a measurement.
{"material": "amorphous Zr₁O₁.₄₅N₀.₃₆ on monolayer WSe₂", "family": "amorphous insulators on monolayer channels", "design": {"channel": "WSe2", "host": "Zr", "guest": "Zr", "share": 0.5, "nitrogen": 0.2}, "what": "one periodic stack of amorphous Zr₁O₁.₄₅N₀.₃₆ and monolayer WSe₂, with two interfaces", "formula": "W12Zr42H8N16O64Se24", "method": "A stack is periodic, with one perfect trigonal prismatic sheet of 12 formula units between the two faces of a film of the insulator. The film was melted and quenched alone by the learned potential PET-MAD, with every mass set to 25 u, and four hydrogens on each face, which extra anions balance (two H₂O in an oxide). Restraints kept it within 21 Å, the anions apart, and each hydrogen on an anion near its face. That potential, with D3's dispersion, laid the sheet on the film and set the stack's height. Then r²SCAN+rVV10 relaxed its atoms for up to about eight steps at Γ, and r²SCAN at one other k-point lined up the sheet and the film's middle by the potentials at their atoms. The insulator's edges are medians over 6 cells of the glass alone, which PET-MAD quenched and r²SCAN relaxed. They are from PBE0 with 1/ε∞ of exact exchange, in one snapshot of PET-MAD's zero-point and 300 K vibrations. The sheet is cut from the 2H crystal, as r²SCAN+rVV10 relaxes that. Its edges are the free sheet's in HSE06, each moved as spin–orbit coupling moves r²SCAN's. The code is our DFT code, but for the crystal, the spin–orbit shifts and the glass's ε∞, which are VASP's.", "check_against_measurements": {"summary": "This method failed its check, against 20 barriers for holes by photoemission on MoS₂ and WS₂ of one or more layers. A change of insulator was 1.31 eV off (root mean square), where 0.5 was allowed and predicting no change gives 1.28. The values were 1.0 eV off, and the worst, one each of TiO₂ and ZnO, 2.5 eV. Three changes of channel on silica were 0.95 eV off, against 0.57. Six conduction edges by internal photoemission were from 0.4 eV too low to 1.4 eV too high. These figures are from before hydrogen was tethered to the anions in the melt. The channel's gap, which the barrier for electrons subtracts, is unchecked, as are the density, the permittivity and the bonds.", "properties": {}}, "caveats": ["The barriers rest on the dipoles of the film's faces, which the potential and the assumed amount of hydrogen set, and the standard errors leave that out. The potential feels no long-range field, and nothing keeps a film unpolarised. So a stack's barriers are for the film's middle, between faces whose own can differ by 2 eV. An insulator that is grown on a sheet may meet it quite differently, and its screening of the sheet's gap isn't included.", "A stack has a gap if r²SCAN gives it over 0.3 eV at its one k-point. The others are averaged in, and the mean is unsound if they are the majority.", "By our own rule, a cell is partly crystallised if its cations' strongest Bragg peak is over half a perfect crystal's. Glassy ones have 0.15 to 0.4 of it, and some lie between.", "The hybrid's gaps of these glasses can miss those of real films by about 2 eV either way. Silica's is 9.9 eV against a measured 8.9 (Afanas'ev and Stesmans, 2000).", "The quick quench leaves defects in some films, such as molecules of water, or silicon with under four anions."], "this_stack": {"electron_barrier_ev": 0.857, "hole_barrier_ev": 1.519, "r2scan_gap_at_one_k_point_ev": 2.203}, "mean_of_all_stacks": {"electron_barrier_ev": 0.966, "hole_barrier_ev": 1.41, "percent_with_a_gap": 100.0}, "partly_crystallised": false, "strongest_bragg_peak_of_the_cations": 0.272, "closest_pair_across_without_hydrogen": {"atoms": "Se–O", "angstrom": 3.01}, "hydrogens_on_no_anion": 0, "oxygens_with_two_or_more_hydrogens": 0, "quench_ps": 13.8, "structure_from_learned_potential": {"lattice_angstrom": [[11.424, 0.0, 0.0], [-5.712, 9.894, 0.0], [0.0, 0.0, 23.548]], "sites_fractional": [["W", 0.201, 0.6585, 0.0571], ["Se", 0.8677, 0.3259, 0.989], ["Se", 0.8656, 0.3267, 0.1288], ["W", 0.3647, 0.9905, 0.0578], ["Se", 0.0347, 0.6586, 0.9868], ["Se", 0.0338, 0.6596, 0.1268], ["W", 0.1971, 0.1573, 0.0578], ["Se", 0.865, 0.8257, 0.9867], ["Se", 0.865, 0.8252, 0.1276], ["W", 0.3662, 0.4912, 0.0571], ["Se", 0.0308, 0.1576, 0.9873], ["Se", 0.0312, 0.157, 0.1293], ["W", 0.5316, 0.825, 0.0575], ["Se", 0.1977, 0.4878, 0.9875], ["Se", 0.2006, 0.4918, 0.1276], ["W", 0.531, 0.3241, 0.0579], ["Se", 0.1992, 0.9926, 0.9867], ["Se", 0.1978, 0.9907, 0.1282], ["W", 0.6979, 0.6585, 0.0571], ["Se", 0.3646, 0.3228, 0.9868], ["Se", 0.3647, 0.3244, 0.128], ["W", 0.8649, 0.9923, 0.0579], ["Se", 0.5318, 0.6587, 0.9864], ["Se", 0.5318, 0.6582, 0.1278], ["W", 0.6988, 0.1584, 0.0586], ["Se", 0.366, 0.8251, 0.9864], ["Se", 0.3651, 0.8242, 0.1285], ["W", 0.8657, 0.4925, 0.0574], ["Se", 0.5314, 0.1573, 0.9884], ["Se", 0.5314, 0.1581, 0.1288], ["W", 0.0326, 0.8261, 0.0569], ["Se", 0.6964, 0.4897, 0.987], ["Se", 0.6983, 0.4921, 0.1277], ["W", 0.0321, 0.3233, 0.0588], ["Se", 0.6988, 0.9922, 0.9873], ["Se", 0.6974, 0.9916, 0.1283], ["O", 0.4052, 0.5214, 0.6679], ["Zr", 0.7506, 0.8435, 0.4797], ["Zr", 0.7919, 0.5678, 0.7236], ["O", 0.5146, 0.357, 0.4879], ["N", 0.0465, 0.866, 0.4483], ["Zr", 0.8309, 0.7842, 0.2797], ["O", 0.333, 0.7922, 0.7376], ["N", 0.5916, 0.8813, 0.5022], ["O", 0.2676, 0.0742, 0.3743], ["O", 0.1308, 0.765, 0.6022], ["Zr", 0.986, 0.2442, 0.5573], ["N", 0.294, 0.036, 0.6682], ["O", 0.5116, 0.0505, 0.5573], ["O", 0.5195, 0.5551, 0.5473], ["N", 0.5955, 0.4703, 0.6986], ["O", 0.7818, 0.751, 0.5501], ["N", 0.8058, 0.7299, 0.6711], ["O", 0.4808, 0.9503, 0.8361], ["Zr", 0.4992, 0.537, 0.7604], ["O", 0.1297, 0.734, 0.3316], ["O", 0.3184, 0.773, 0.5339], ["O", 0.7959, 0.1685, 0.5812], ["Zr", 0.6824, 0.2552, 0.3668], ["O", 0.2982, 0.8488, 0.4271], ["Zr", 0.412, 0.5503, 0.3267], ["O", 0.011, 0.4077, 0.6836], ["Zr", 0.219, 0.3922, 0.4342], ["O", 0.3692, 0.4734, 0.2524], ["O", 0.0041, 0.9309, 0.3069], ["Zr", 0.4144, 0.6651, 0.522], ["N", 0.9301, 0.624, 0.5223], ["Zr", 0.913, 0.1432, 0.4224], ["Zr", 0.1046, 0.0272, 0.4988], ["O", 0.5293, 0.2539, 0.8614], ["O", 0.1926, 0.7908, 0.8246], ["O", 0.7477, 0.156, 0.7611], ["Zr", 0.4251, 0.7249, 0.6785], ["N", 0.469, 0.4463, 0.8435], ["O", 0.868, 0.5687, 0.8771], ["O", 0.5217, 0.7114, 0.8256], ["O", 0.7676, 0.9438, 0.397], ["Zr", 0.1541, 0.0916, 0.6443], ["N", 0.0742, 0.2869, 0.7596], ["N", 0.179, 0.233, 0.8554], ["O", 0.8132, 0.4075, 0.3153], ["O", 0.0837, 0.2255, 0.386], ["Zr", 0.1276, 0.7553, 0.4959], ["O", 0.3587, 0.625, 0.4408], ["Zr", 0.6901, 0.5533, 0.3771], ["O", 0.5614, 0.3415, 0.3589], ["O", 0.7761, 0.4707, 0.4286], ["Zr", 0.1077, 0.8941, 0.3651], ["O", 0.2693, 0.9739, 0.5202], ["Zr", 0.0435, 0.0982, 0.7916], ["O", 0.0195, 0.0292, 0.7062], ["O", 0.4336, 0.7462, 0.3333], ["Zr", 0.9115, 0.3337, 0.7603], ["O", 0.4427, 0.1341, 0.7623], ["O", 0.8529, 0.9555, 0.7939], ["O", 0.7314, 0.1963, 0.8793], ["O", 0.0256, 0.3232, 0.4748], ["O", 0.1866, 0.0382, 0.7968], ["Zr", 0.7866, 0.3686, 0.6031], ["N", 0.6785, 0.6545, 0.4439], ["Zr", 0.6775, 0.4574, 0.849], ["O", 0.8156, 0.2549, 0.4219], ["O", 0.7077, 0.6105, 0.7938], ["Zr", 0.4031, 0.2378, 0.416], ["Zr", 0.2491, 0.6814, 0.3799], ["N", 0.9303, 0.0551, 0.4981], ["O", 0.2279, 0.6001, 0.8666], ["N", 0.2471, 0.2261, 0.4773], ["Zr", 0.6347, 0.9037, 0.3307], ["Zr", 0.0428, 0.6011, 0.8469], ["Zr", 0.9238, 0.7218, 0.5987], ["N", 0.7345, 0.9004, 0.2616], ["O", 0.751, 0.9732, 0.654], ["O", 0.0943, 0.5947, 0.4428], ["Zr", 0.9129, 0.4363, 0.4775], ["O", 0.5332, 0.7484, 0.6041], ["Zr", 0.0845, 0.6276, 0.6802], ["Zr", 0.3226, 0.9352, 0.6012], ["O", 0.59, 0.7314, 0.7176], ["Zr", 0.6028, 0.1417, 0.8126], ["O", 0.1183, 0.2563, 0.6225], ["Zr", 0.2473, 0.926, 0.7527], ["O", 0.2179, 0.4953, 0.3565], ["O", 0.3054, 0.5401, 0.7643], ["N", 0.9897, 0.3897, 0.8455], ["O", 0.975, 0.4136, 0.562], ["O", 0.5194, 0.1365, 0.4293], ["N", 0.898, 0.5524, 0.6505], ["Zr", 0.6308, 0.9705, 0.5902], ["Zr", 0.1915, 0.4051, 0.6888], ["Zr", 0.7997, 0.8879, 0.7122], ["O", 0.7294, 0.3811, 0.7827], ["O", 0.4622, 0.906, 0.6437], ["Zr", 0.3662, 0.7567, 0.8199], ["O", 0.084, 0.7928, 0.7139], ["Zr", 0.4743, 0.2512, 0.6882], ["O", 0.3563, 0.2595, 0.6174], ["O", 0.3526, 0.3118, 0.746], ["Zr", 0.4577, 0.9722, 0.4794], ["O", 0.2357, 0.5949, 0.6505], ["O", 0.6279, 0.6588, 0.3206], ["Zr", 0.9526, 0.5843, 0.2872], ["Zr", 0.1816, 0.4039, 0.8321], ["Zr", 0.3764, 0.3538, 0.5417], ["O", 0.7354, 0.3559, 0.5233], ["O", 0.8789, 0.6679, 0.2341], ["O", 0.8733, 0.683, 0.3448], ["N", 0.0735, 0.5235, 0.2459], ["O", 0.9885, 0.5569, 0.763], ["O", 0.3922, 0.416, 0.3886], ["O", 0.6913, 0.5027, 0.5929], ["Zr", 0.7066, 0.5358, 0.5065], ["Zr", 0.3514, 0.2325, 0.8253], ["O", 0.6346, 0.2527, 0.6569], ["O", 0.0583, 0.9574, 0.5841], ["Zr", 0.6089, 0.6098, 0.6309], ["O", 0.6423, 0.0789, 0.3297], ["O", 0.2689, 0.4522, 0.5239], ["H", 0.7789, 0.9821, 0.2353], ["H", 0.0656, 0.4318, 0.2511], ["H", 0.3614, 0.4196, 0.2197], ["H", 0.1674, 0.5866, 0.2307], ["H", 0.9105, 0.3204, 0.8703], ["H", 0.6152, 0.7801, 0.8305], ["H", 0.4731, 0.5121, 0.8739], ["H", 0.6904, 0.1922, 0.9154]]}, "structure_after_r2scan": {"lattice_angstrom": [[11.424, 0.0, 0.0], [-5.712, 9.894, 0.0], [0.0, 0.0, 23.548]], "sites_fractional": [["W", 0.1976, 0.6299, 0.0547], ["Se", 0.864, 0.2978, 0.9848], ["Se", 0.8635, 0.2987, 0.1265], ["W", 0.3612, 0.9619, 0.0561], ["Se", 0.0327, 0.6304, 0.9837], ["Se", 0.0307, 0.6317, 0.1247], ["W", 0.1953, 0.1298, 0.0552], ["Se", 0.8617, 0.7973, 0.9833], ["Se", 0.8632, 0.7986, 0.1251], ["W", 0.3629, 0.4633, 0.0548], ["Se", 0.0291, 0.1306, 0.984], ["Se", 0.0281, 0.1296, 0.1262], ["W", 0.5298, 0.7973, 0.0552], ["Se", 0.1961, 0.4617, 0.9838], ["Se", 0.1969, 0.4637, 0.1259], ["W", 0.5281, 0.296, 0.0562], ["Se", 0.1972, 0.9647, 0.9837], ["Se", 0.1935, 0.9619, 0.1262], ["W", 0.696, 0.631, 0.0549], ["Se", 0.3625, 0.2956, 0.9844], ["Se", 0.3617, 0.297, 0.1263], ["W", 0.8618, 0.964, 0.0546], ["Se", 0.5294, 0.631, 0.9839], ["Se", 0.5296, 0.6301, 0.126], ["W", 0.6966, 0.1309, 0.0555], ["Se", 0.364, 0.798, 0.9842], ["Se", 0.3623, 0.7949, 0.1266], ["W", 0.8635, 0.4645, 0.0547], ["Se", 0.5263, 0.1285, 0.9861], ["Se", 0.5293, 0.1294, 0.127], ["W", 0.0293, 0.7973, 0.0539], ["Se", 0.6924, 0.4611, 0.9849], ["Se", 0.6968, 0.4643, 0.126], ["W", 0.0297, 0.2971, 0.0554], ["Se", 0.6951, 0.9639, 0.9838], ["Se", 0.6961, 0.9642, 0.1261], ["O", 0.4152, 0.5373, 0.6678], ["Zr", 0.7558, 0.8564, 0.486], ["Zr", 0.8014, 0.5868, 0.7261], ["O", 0.5376, 0.3868, 0.4776], ["N", 0.0566, 0.882, 0.4496], ["Zr", 0.8337, 0.7767, 0.2811], ["O", 0.2868, 0.7676, 0.7273], ["N", 0.5971, 0.8953, 0.5051], ["O", 0.2792, 0.0836, 0.3693], ["O", 0.141, 0.7741, 0.605], ["Zr", 0.9936, 0.2578, 0.56], ["N", 0.2947, 0.0455, 0.6703], ["O", 0.5162, 0.0633, 0.5582], ["O", 0.529, 0.5814, 0.5419], ["N", 0.6011, 0.4859, 0.7012], ["O", 0.7797, 0.7496, 0.5595], ["N", 0.803, 0.7418, 0.6739], ["O", 0.4335, 0.96, 0.7991], ["Zr", 0.5036, 0.5541, 0.7575], ["O", 0.1264, 0.7299, 0.3358], ["O", 0.3247, 0.79, 0.5352], ["O", 0.8016, 0.1844, 0.584], ["Zr", 0.6893, 0.2536, 0.3675], ["O", 0.3018, 0.8585, 0.4272], ["Zr", 0.4099, 0.5532, 0.3253], ["O", 0.0147, 0.4196, 0.685], ["Zr", 0.229, 0.3949, 0.4381], ["O", 0.3708, 0.4758, 0.2494], ["O", 0.008, 0.9203, 0.3081], ["Zr", 0.4039, 0.6631, 0.5274], ["N", 0.9362, 0.6456, 0.5295], ["Zr", 0.9193, 0.1529, 0.4258], ["Zr", 0.1172, 0.0442, 0.4996], ["O", 0.5228, 0.263, 0.8598], ["O", 0.1782, 0.7889, 0.8242], ["O", 0.7439, 0.1687, 0.7556], ["Zr", 0.4192, 0.73, 0.6765], ["N", 0.4605, 0.4589, 0.8405], ["O", 0.8582, 0.5789, 0.8791], ["O", 0.5112, 0.7459, 0.8386], ["O", 0.778, 0.9519, 0.403], ["Zr", 0.1547, 0.1018, 0.6477], ["N", 0.0716, 0.2955, 0.7615], ["N", 0.1767, 0.2413, 0.856], ["O", 0.8288, 0.3935, 0.3153], ["O", 0.0924, 0.2262, 0.3915], ["Zr", 0.1313, 0.768, 0.4998], ["O", 0.3544, 0.6262, 0.4465], ["Zr", 0.6802, 0.553, 0.3838], ["O", 0.5732, 0.3435, 0.3571], ["O", 0.7906, 0.4913, 0.431], ["Zr", 0.1224, 0.9022, 0.3669], ["O", 0.2727, 0.9848, 0.5222], ["Zr", 0.041, 0.1051, 0.793], ["O", 0.0145, 0.0347, 0.7084], ["O", 0.4349, 0.7489, 0.3373], ["Zr", 0.9108, 0.3426, 0.7601], ["O", 0.4464, 0.1798, 0.7572], ["O", 0.8495, 0.9672, 0.7968], ["O", 0.6939, 0.15, 0.8715], ["O", 0.0375, 0.3374, 0.476], ["O", 0.1892, 0.0492, 0.7958], ["Zr", 0.7888, 0.3736, 0.605], ["N", 0.6972, 0.6765, 0.4479], ["Zr", 0.6709, 0.468, 0.8497], ["O", 0.8205, 0.264, 0.4268], ["O", 0.7045, 0.624, 0.7951], ["Zr", 0.4133, 0.2438, 0.4136], ["Zr", 0.2516, 0.6855, 0.3838], ["N", 0.9403, 0.0712, 0.5032], ["O", 0.2192, 0.605, 0.8652], ["N", 0.2702, 0.2389, 0.4773], ["Zr", 0.6422, 0.8976, 0.3364], ["Zr", 0.0305, 0.6035, 0.8491], ["Zr", 0.9412, 0.7491, 0.6067], ["N", 0.7455, 0.9034, 0.2666], ["O", 0.7585, 0.9846, 0.6534], ["O", 0.0978, 0.608, 0.4481], ["Zr", 0.9188, 0.4456, 0.4788], ["O", 0.5348, 0.7592, 0.6054], ["Zr", 0.0891, 0.634, 0.6796], ["Zr", 0.3299, 0.9511, 0.6029], ["O", 0.5821, 0.7524, 0.7245], ["Zr", 0.593, 0.1559, 0.8027], ["O", 0.1152, 0.2632, 0.6276], ["Zr", 0.2481, 0.9363, 0.751], ["O", 0.2219, 0.4979, 0.3606], ["O", 0.3087, 0.5608, 0.7642], ["N", 0.9816, 0.3926, 0.8477], ["O", 0.981, 0.4265, 0.5629], ["O", 0.5233, 0.143, 0.4308], ["N", 0.8895, 0.5611, 0.6506], ["Zr", 0.6348, 0.9851, 0.5927], ["Zr", 0.1985, 0.4112, 0.6909], ["Zr", 0.7944, 0.8986, 0.7154], ["O", 0.7291, 0.3911, 0.7861], ["O", 0.4676, 0.9202, 0.6471], ["Zr", 0.3435, 0.752, 0.8117], ["O", 0.0724, 0.798, 0.7115], ["Zr", 0.4811, 0.2776, 0.6804], ["O", 0.3488, 0.2605, 0.6134], ["O", 0.3304, 0.3283, 0.7387], ["Zr", 0.4632, 0.9775, 0.481], ["O", 0.2362, 0.5933, 0.6448], ["O", 0.6256, 0.6661, 0.3246], ["Zr", 0.9542, 0.577, 0.2888], ["Zr", 0.1776, 0.4097, 0.8333], ["Zr", 0.4109, 0.3729, 0.5406], ["O", 0.7453, 0.3751, 0.5253], ["O", 0.8842, 0.6619, 0.2342], ["O", 0.8569, 0.6631, 0.3431], ["N", 0.0879, 0.533, 0.2466], ["O", 0.983, 0.5628, 0.7639], ["O", 0.4078, 0.4288, 0.3863], ["O", 0.6264, 0.4627, 0.5903], ["Zr", 0.7227, 0.5571, 0.51], ["Zr", 0.3509, 0.2497, 0.8195], ["O", 0.6331, 0.2556, 0.6568], ["O", 0.0654, 0.9709, 0.5856], ["Zr", 0.614, 0.6217, 0.6281], ["O", 0.6503, 0.0735, 0.3363], ["O", 0.2771, 0.4498, 0.5284], ["H", 0.8005, 0.9925, 0.2452], ["H", 0.0851, 0.4436, 0.2523], ["H", 0.3365, 0.388, 0.2329], ["H", 0.1779, 0.5971, 0.2283], ["H", 0.9009, 0.3146, 0.8681], ["H", 0.6053, 0.8179, 0.8382], ["H", 0.4753, 0.5401, 0.8644], ["H", 0.652, 0.14, 0.9083]]}, "definitions": "The barrier for holes is the channel's valence edge less the insulator's, and that for electrons is the insulator's conduction edge less the channel's. By our own rule, the glass's valence edge passes over one filled level for every 20 anions, which in oxides usually puts it 0.2 to 0.7 eV under the highest, and with nitrogen can put it further. Its conduction edge passes over up to as many empty levels that are spread over fewer than ten atoms.", "run_times": ["r²SCAN and HSE06 on the channel in our DFT code, 2 runs (3 to 12 atoms): 24 to 45 s each on 16 vCPUs (AMD EPYC, Intel Xeon).", "melt, quench and vibrations of the glass with PET-MAD, 6 runs (101 atoms): 2,112 to 2,162 s each on 4 vCPUs (AMD EPYC).", "r²SCAN relaxation of the glass in our DFT code, 6 runs (101 atoms): 88 to 740 s each on 16 vCPUs (AMD EPYC).", "levels of the glass in our DFT code, once with HSE06 and twice with dielectric-dependent PBE0, 6 runs (101 atoms): 194 to 850 s each on 16 vCPUs (AMD EPYC, Intel Xeon).", "melt and quench of the film with PET-MAD, 16 runs (130 atoms): 825 to 1,561 s each on 4 vCPUs (Intel Xeon).", "relaxation of the sheet on the film with PET-MAD and D3, 16 runs (166 atoms): 211 to 730 s each on 4 vCPUs (AMD EPYC, Intel Xeon).", "r²SCAN+rVV10 relaxation of the stack in our DFT code, 16 runs (166 atoms): 84 to 163 s each on 16 vCPUs (AMD EPYC)."]}